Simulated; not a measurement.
{"formula": "BaSr3F8", "space_group": "Pm-3m", "property": "point defect", "of": {"defect": "Sr on Ba's site"}, "method": {"name": "DD-RSH-CAM supercell at one k-point, with the atoms held where r²SCAN left them after a search in PBEsol, and corrected for its size", "program": "VASP 6.6.1, with our DFT code for the band gap and the permittivities, and pydefect 0.10.1 for the correction"}, "notes": ["An electron that might trap itself beside it wasn't sought. Only the nearest neighbours are listed, so longer bonds may be left out.", "In our tests on seven alkali halides, DD-RSH-CAM's gap was within 0.45 eV of the measured one in five, and 0.8 and 1.3 eV too wide in the two fluorides. So this gap may be too wide, and levels may lie nearer one edge or both than is given.", "The remaining notes are on the crystal's structure and ground state.", "The gap of a halide in r²SCAN is typically 25 to 35% too narrow, by our tests."], "caution": "Some of these results are doubtful; see the notes after them.", "values": {"host_band_gap_eV": 12.48, "stable_charges": [1, 0], "transition_levels": [{"charges": "+1/0", "above_valence_band_eV": 2.94, "below_conduction_band_eV": 9.54}]}, "structure": {"cell": {"a": 5.894}, "sites": [["Ba", "1a", 0, 0, 0], ["Sr", "3c", 0, 0.5, 0.5], ["F", "8g", 0.2574, 0.2574, 0.2574]], "relaxed_in": "r²SCAN", "starting_structure": "a calculated one from the Alexandria database"}, "ground_state": {"method": "r²SCAN", "program": "our DFT code", "energy_above_hull_meV_per_atom": 14, "magnetic_order": "none"}, "notes_on_the_results": {"notes": ["Charges from +2 to −2 were calculated, in a supercell of 48 atoms whose images lie 10.2 Å apart. There, at one mean-value k-point, away from Γ, VASP relaxed 14 defect structures with PBEsol, and then, with r²SCAN, the best at each charge that the defect held. A relaxation stops, often at its first step in the second functional, once it is predicted to gain under 4 meV more in the first or 8 meV in the second, and that gain is counted. One that runs out of steps may have up to 50 meV left. The size correction (after Kumagai and Oba) uses a static permittivity of 7.0.", "VASP then ran DD-RSH-CAM on two of the defect's structures and on the perfect cell, with the atoms held. Those are the states that were stable in r²SCAN or might become so, and the hybrid hasn't tested any other charge. The valence-band top is the perfect cell's highest level, moved by r²SCAN's step from its k-point to the true top, and the gap of 12.5 eV is DD-RSH-CAM's by our DFT code. DD-RSH-CAM's share of exact exchange falls from 100% at short range to 46% at long range, which is the inverse of the crystal's electronic permittivity, and is half way between at 0.3 Å.", "As the Fermi level rises through the gap, the defect's charge goes from +1 to 0. (+1/0) lies 2.94 eV above the valence-band top and 9.54 eV below the conduction-band bottom. No negative state was found to be stable in the gap.", "Counting from the valence-band top, the study from r²SCAN's energies, in HSE06's gap of 8.6 eV, has (+1/0) at 1.77 eV. That puts (+1/0) 6.86 eV below HSE06's conduction-band bottom. That study's energy at a charge of +1 isn't plain r²SCAN's, whose self-interaction tends to spread a carrier. The trapped hole's energy is taken from its orbital, as calculated in the same structure without that carrier.", "At a charge of 0, it has 8 F at 2.53 Å, where Ba had 8 F at 2.63 Å. At a charge of +1, with one unpaired electron and 99% of the atoms' spin on two F, it has 8 F at 2.42 to 2.53 Å, where Ba had 8 F at 2.63 Å.", "At a charge of +1, DD-RSH-CAM leaves a force of 0.7 eV/Å, net of any in the perfect cell, on an atom, so that state might gain up to some tenths of an eV by relaxing. With self-interaction taken out, the study in r²SCAN traps a hole 1.77 eV from the valence-band top, at a charge of +1. Methods can differ by half an eV or more on such a carrier, even on one structure."], "on_the_method": {"known_error": "This sort of defect wasn't checked systematically, but donors' levels deeper than 0.1 eV were 0.4 eV from measured ones on average, and anion vacancies' 0.2 eV."}}, "run_times": {"this_property": ["Our DFT code, r²SCAN DFPT permittivity and Born charges with their ground state (12 atoms, 54 k-points, further k-points of its own for the field's response): 18 s on 4 vCPUs (AMD EPYC).", "Our DFT code, RPA@r²SCAN dielectric matrix at one q-point with its ground state (12 atoms, 4 k-points, 854 empty bands, 150 eV screening cutoff): 18 s on 16 vCPUs (Intel Xeon).", "Our DFT code, DD-RSH-CAM single point (12 atoms, 32 k-points): 20 s on 16 vCPUs (Intel Xeon).", "Our DFT code, r²SCAN single point (12 atoms, 54 k-points): 6 s on 4 vCPUs (AMD EPYC).", "Our DFT code, HSE06 single point (12 atoms, 32 k-points): 12 s on 16 vCPUs (AMD EPYC).", "Our DFT code, r²SCAN single point with band energies (12 atoms, 5×5×5 k-mesh, bands at 4 k-points): 7 s on 4 vCPUs (AMD EPYC).", "Our DFT code, r²SCAN DFPT Γ-point phonons, permittivity and Born charges with their ground state (12 atoms, 54 k-points, further k-points of its own for the field's response): 15 s on 16 vCPUs (AMD EPYC).", "pydefect, finite-size charge corrections, 16 runs: 2 to 3 s each on 4 vCPUs (AMD EPYC), summing to 42 s.", "Its runs, timed or not, include those on the perfect crystal, and the semilocal search for the defect's structures."]}}